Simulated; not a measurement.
{"formula": "K2GaNpO6", "space_group": "Fm-3m", "property": "refractive index and optical absorption", "method": {"name": "r²SCAN with spin–orbit coupling, by independent particles, with the shift that would give HSE06's gap without the coupling, and without excitons, local fields or phonons", "program": "dft", "known_error": "In our tests it missed 15 measured gaps of compounds of Tl, Pb or Bi by 0.4 eV on average, mostly too low, and eight refractive indices were 4% too high."}, "notes": ["Each transition is smeared by 0.1 eV, which limits how well an onset is placed.", "The remaining notes are on the crystal's structure and ground state.", "Where empty 5f levels set the gap, that in r²SCAN can be far narrower than a hybrid functional's, and we haven't tested it against measurement.", "With spin–orbit coupling a gap in r²SCAN is usually too narrow, so it needn't be nearer the real one than the gap without."], "caution": "Some of these results are doubtful; see the notes after them.", "structure": {"cell": {"a": 8.052}, "sites": [["K", "8c", 0.25, 0.25, 0.25], ["Ga", "4a", 0, 0, 0], ["Np", "4b", 0.5, 0.5, 0.5], ["O", "24e", 0.2491, 0, 0]], "relaxed_in": "r²SCAN", "starting_structure": "a calculated one from the Alexandria database"}, "values": {"refractive_index_at_long_wavelengths": 2.18, "electronic_permittivity": 4.77, "refractive_index_at_589_nm": 2.34, "abbe_number": null, "onset_of_direct_absorption_at_1_per_μm_eV": 2.37, "onset_above_band_gap_eV": 0.01, "onset_of_direct_absorption_at_10_per_μm_eV": 3.43, "direct_absorption_at_589_nm_per_μm": 0, "efficiency_of_an_ideal_solar_cell_0.5_μm_thick_by_direct_absorption_percent": 14.2}, "ground_state": {"method": "r²SCAN", "program": "dft", "energy_above_hull_meV_per_atom": 81, "magnetic_order": "none"}, "notes_on_the_results": {"notes": ["Every transition is moved up by 1.54 eV, which without the coupling would make the least direct gap 2.69 eV, as in HSE06. The coupling narrows r²SCAN's least direct gap by 0.32 eV, to 0.82 eV, which the shift makes 2.37 eV. The band gap is taken as 2.37 eV too, since the change in r²SCAN's would leave the one in HSE06 at 2.37 eV, above that direct gap.", "Up to 9 eV, the mean ε₂, smoothed by 0.1 eV, has peaks of 0.93 at 2.7 eV, 4.9 at 3.9 eV, 6.8 at 6.3 eV and 5.6 at 7.1 eV.", "The index rises by 0.1728 from 656 to 486 nm, for an Abbe number of 7.7, which doesn't count, since the crystal absorbs at or near those wavelengths.", "Sunlight (AM1.5G) offers 8.0 mA/cm² above the band gap of 2.37 eV, of which a film 500 nm thick on a mirror, with no reflection at its front, absorbs 7.5. With only the radiative loss of a perfect absorber with that gap, a film's efficiency would be 14.2%. That is as uncertain as the absorption near the edge.", "Without the coupling, by the same functional and shift, absorption would reach 1 per μm at 3.41 eV, which is 0.72 eV above its band gap of 2.69 eV; the index at 589 nm would be 2.31; a film's efficiency would be 2.5%.", "With an empty 5f shell, the real absorption can begin far under HSE06's gap. UO₃'s begins about 1 eV under it (Wei et al., Chem. Sci. 16, 6744, 2025), and uranyl salts absorb from 2.5 eV (Skrodzki et al., Sci. Rep. 8, 11629, 2018), though our HSE06 gives UO₂F₂ a gap of 5.0 eV. The shift exceeds the unshifted direct gap with the coupling, so the strength of the absorption near the edge is uncertain. r²SCAN misplaces the f levels of Np, so the transitions from or to them are unreliable."]}, "run_times": {"this_property": ["HSE06 single point with band energies (10 atoms, 5×5×5 k-mesh, bands at 4 k-points): 48 s on 16 vCPUs (Intel Xeon).", "r²SCAN+SOC single point with band energies (10 atoms, 4×4×4 k-mesh, with a search for the band edges over many further k-points): 17 s on 16 vCPUs (Intel Xeon).", "r²SCAN+SOC single point with independent-particle optics (10 atoms, 6×6×6 k-mesh, 30×30×30 k-mesh for the optics, 84 empty bands): 25 min on 16 vCPUs (Intel Xeon).", "r²SCAN single point with independent-particle optics (10 atoms, 6×6×6 k-mesh, 30×30×30 k-mesh for the optics, 42 empty bands): 5.6 min on 16 vCPUs (Intel Xeon).", "r²SCAN single point with independent-particle optics (10 atoms, 5×5×5 k-mesh, 42 empty bands, k·p interpolation between the k-points): 53 s on 4 vCPUs (Intel Xeon).", "Together these used 8.4 vCPU-hours."]}}